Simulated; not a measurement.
{"film": "amorphous In–Ga oxide (In:Ga = 2:1)", "defect": "one or two trapped holes", "series": "Trapped holes in amorphous In–Ga oxide (In:Ga = 2:1), from site to site", "method": "Plane-wave PAW DFT in our DFT code, at the one k-point (¼, ¼, ¼) and at the film's own fixed lattice. r²SCAN found the structures, with the middle of a smooth cutoff at 330 eV in the searches and then at 540 eV. HSE06, DD-PBE0 and HISS are single points at those structures, at 510 eV. DD-PBE0 has 1/ε∞ = 0.259 of exact exchange, by the film's calculated ε∞, and HISS is a double range-separated hybrid. An even number of electrons was relaxed without spin, and then tested for a lower magnetic state in r²SCAN, but not in the hybrids. \"HSE06, relaxed\" is no single point, but has each structure converged again in HSE06. At each charge DFT relaxed starting structures about the site. Where a first round of those gave a form of the wanted sort, with an even number of electrons, a learned potential proposed more. The lowest form of that sort was taken, which needn't be the lowest in the cell. Where hops were searched, it then settled, step by step, into any lower minimum that it reaches with its charge kept, either over less than 0.2 eV or, if that minimum is no hop away, by a way no higher than its lowest hop. The film wasn't annealed about it. No atom comes or goes, and charge 0 is the perfect film. At +2 two O are bonded, as a peroxide. The first starts lay within about 3.5 Å of the chosen O, and were followed wherever they relaxed to. At +1 one hole is trapped, within 4.2 Å of the chosen O, and may lie on other atoms. A single hole counts as trapped if two atoms have at least 0.45 of its spin in r²SCAN, by Hirshfeld's moments. r²SCAN tends to spread a hole, and to distort the film too little about it. It may find none where a hybrid would, and the hybrids' single points may bind one too weakly. That, or a missed form, would make the correlation energy U too low. So a hole was also relaxed in HSE06 directly, with the metals pushed back from one O near the defect, and the spin set there. It began from r²SCAN's lowest minimum, or from the form with no hole, and r²SCAN's starts may include its result. In \"HSE06, relaxed\", levels and comparisons between sites take the lower of the two forms, unless that hole went over 4.2 Å away. Where it's over 0.1 eV the lower, those comparisons leave out the other methods' values that involve this charge, as a film's means always do. They leave out those values in every method where HSE06's hole didn't stay at the defect, and r²SCAN's lies over 0.2 eV above one that spread or went elsewhere. A formation energy has the Fermi level at the same method's conduction edge and has Kumagai and Oba's correction for a charge's images. A level (q/q′) is the Fermi level at which those charges' lowest forms tie. Unless they say otherwise, levels are counted from the same method's conduction edge in the perfect cell, with its atoms at rest, so a positive one is in the band. The valence edge is that cell's highest filled level, and a level under it means that the holes would rather be in the band. Two charges' forms may lie at different places, and what is calculated from both then includes the energy of that move. The edges are from a 2×2×2 mesh through Γ. Electrons that spread over more than a quarter of the atoms are the band's, and give no value. Atoms' charges and spins, lengths and harmonic wavenumbers are r²SCAN's, the last with all but the defect's own atoms held. A free energy adds the ideal gases, those atoms' modes and an O₂'s spin states, less the chosen O's three modes for each O of the film that those atoms include or replace, and no other change in the film's vibrations or edges. To see whether the glass itself had relaxed, each of r²SCAN's forms was undone and relaxed, which can miss a gain. A form one hop away wasn't, and may include one. It's the end of a hop that was recorded, and others may end lower. In, Ga and Zn count as bonded to O, F or N within 2.65, 2.35 and 2.5 Å, and to Cl within 0.35 more. Two anions are bonded within 2.1 Å, or 2.3 with Cl. A metal's count of O leaves out an added O₂. Its bond to O is broken or made if it passes that length by 0.15 Å on both sides. Coordinates are in Å from the middle of the defect's anions, or from the O that has most of a lone hole, as are a form's distances to the chosen site and to other forms. The film's change leaves out any atom that is added or taken out, with its bonds.", "film's_making": "The film is modelled by 8 cubic, periodic and stoichiometric cells of 180 atoms, with no surface and no hydrogen of their own. A learned potential cooled each from a melt, at 10 K/ps from 1,900 to 700 K, at no pressure. r²SCAN relaxed the cells to zero pressure, though a cube keeps a shear stress of about 1 GPa, and aged them: it put a vacancy (neutral, and +2) or a proton at each O, or a hydride beside each metal atom, relaxed, undid that and relaxed again, and kept any form that was over 0.04 eV lower with no O–O or metal–metal bond. A wider search can still find lower ones. A sputtered or ALD film isn't made so, and its structure may differ.", "known_errors": "At 30 sites of ten such defects in three compositions, r²SCAN's search was repeated with up to twice the starts and other random shakes. Of their 55 forms, 51 kept their energy within 0.05 eV. The other four differed by 0.3 to 0.5 eV (20 to 35% of r²SCAN's mean gap), two each way, so a search can miss a lower form. In cells four times as large, relaxed again in r²SCAN at the lower cutoff and with no new search, 55 formation energies moved by 0.13 eV, and 39 levels by 0.12 (root mean squares; both about 9% of that gap). Those of charged added O, of two holes and of two trapped electrons moved by up to 0.5. One lone hole spread further there. At the same structures, 16 r²SCAN levels differed in VASP by 0.04 eV, and 47 formation energies by 0.08 (root mean squares; 3 and 6% of that gap). From each method's conduction edge, 27 two-electron levels of added O, and of N, F or Cl in an O's place, lay on average 0.60 eV higher in r²SCAN than in the RPA with G₀W₀'s edge, and 0.42 higher in HSE06 (20 and 14% of G₀W₀'s gap). DD-PBE0's and HISS's differed from the RPA's by 2 and 4% of it (root mean squares).", "lab_check": "No energy or level of this defect in an amorphous film was compared with a measurement, so those and their trends with composition are unchecked. We found no sound measured energy of a peroxide of In, Ga or Zn. In crystals, the enthalpies of making Li₂O₂, SrO₂ and BaO₂ from their metals' oxides and O₂ were compared with measured ones, at 298 K and with r²SCAN's harmonic modes. HSE06's were too high by 0.29 eV for each added O (a root mean square; 49% of their size), which misses our bar of 0.2 eV, DD-PBE0's by 49%, HISS's by 41% and r²SCAN's by 27%. HSE06's changes between metals were off by 17% of the measured changes, within our bar of 50%. In crystalline β-Ga₂O₃ a spin resonance is put down to a hole that traps itself on one O, though that is disputed. r²SCAN's search found none there, which is a miss. HSE06's direct relaxation was added after that, and so doesn't count, but traps one, with its level 0.14 eV (3% of the gap) over the valence edge. HSE06's gap of amorphous InGaZnO₄ is 21% under measured ones, and DD-PBE0's and HISS's are 8 to 9% over.", "cell": {"atoms": "In48 Ga24 O108", "side_Å": 13.21, "film's_density_g/cm³": 6.44}, "site": "cell 7, site 106, an O that was chosen for having the largest share of its cell's highest filled level in r²SCAN", "that_O_in_the_perfect_film": {"its_metals_(and_how_many_O_each_has)": "Ga at 1.81 Å (4 O), In at 2.08 Å (5 O), In at 2.14 Å (6 O)", "Bader_charge_e": -1.29, "electron's_potential_energy_over_the_mean_at_O_eV": 0.8, "atoms_within_3.5_Å_of_it_xyz": "O 0.00 0.00 0.00; Ga 0.91 -1.20 -1.00; In -1.91 0.07 0.80; In 1.49 1.43 0.58; O 2.59 -0.29 -0.61; O -0.93 -0.88 2.48; O 0.94 2.02 -1.74; O -1.32 -2.21 -1.34; O -2.54 1.52 -0.57; O 2.21 0.30 2.18; O 0.19 3.04 0.72; O 0.91 -1.19 -2.83; O 1.20 -2.95 -0.41"}, "cell's_gap_eV": {"r²SCAN": 1.38, "HSE06": 2.38, "DD-PBE0": 3.15, "HISS": 3.3, "HSE06, relaxed": 2.45}, "calculated_static_permittivity_in_the_correction": 14.8, "charges": [{"charge": "+2", "starting_structures": "48", "it_is": "a peroxide ion", "bonds": ["O–O at 1.474 Å"], "its_anions": [{"atom": "O", "its_metals_(and_how_many_O_each_has)": "In at 2.18 Å (7 O), In at 2.18 Å (6 O)", "Bader_charge_e": -0.7}, {"atom": "O", "its_metals_(and_how_many_O_each_has)": "Ga at 1.90 Å (4 O), In at 2.26 Å (5 O)", "Bader_charge_e": -0.71}], "from_the_chosen_site_Å": 3.56, "film's_change": {"furthest_move": "O by 1.24 Å", "move_over_0.5_Å": "4 O, 1 Ga and 1 In", "bonds_broken": "3 In–O and 3 Ga–O", "bonds_made": "1 In–O and 1 Ga–O"}, "atoms_within_3.5_Å_xyz": "O 0.54 -0.23 0.44; O -0.54 0.23 -0.44; Ga 0.38 0.06 -2.10; In 0.51 0.24 2.58; In -2.34 1.05 0.65; In 1.75 -2.03 0.22; O -1.38 1.01 2.46; O 1.31 -1.49 -2.27; O 1.41 1.52 -2.44; O -2.41 -2.05 -0.87; O 2.38 -0.62 2.19; O 1.72 2.13 1.87; O 0.23 -3.40 -0.44; O -0.93 -0.10 -3.37", "its_own_atoms'_wavenumbers_cm⁻¹": [891, 560, 464, 294, 175, 166], "formation_energy_eV": {"r²SCAN": 1.94, "HSE06": 2.25, "DD-PBE0": 2.94, "HISS": 3.24}, "of_which_the_images'_correction_in_r²SCAN_eV": 0.34}, {"charge": "+1", "starting_structures": "11", "atoms_with_at_least_0.1_of_the_hole's_spin": [{"atom": "O", "its_metals_(and_how_many_O_each_has)": "Ga at 1.83 Å (4 O), In at 2.09 Å (5 O)", "Bader_charge_e": -0.95, "spin": 0.53}, {"atom": "O", "its_metals_(and_how_many_O_each_has)": "Ga at 1.84 Å (4 O), In at 2.13 Å (5 O), In at 2.20 Å (7 O)", "Bader_charge_e": -1.07, "spin": 0.37, "from_the_first_Å": 2.34}], "from_the_chosen_site_Å": 2.29, "film's_change": {"furthest_move": "O by 0.87 Å", "move_over_0.5_Å": "2 O", "bonds_broken": "2 In–O"}, "atoms_within_3.5_Å_xyz": "O 0.00 0.00 0.00; Ga -0.90 -0.55 -1.50; In -0.22 -1.29 1.63; O 1.76 -1.29 0.84; O -1.98 0.95 -1.60; Ga 1.68 2.14 -0.33; O 0.04 2.93 0.13; O 2.67 0.69 -1.00; O 0.26 -0.97 -2.86; O 1.97 1.78 1.51; O -0.79 0.14 3.04; O 0.64 2.13 -2.28; O -1.96 -2.05 -1.48; In -3.13 1.44 0.18; O -1.61 -2.77 1.33", "formation_energy_eV": {"r²SCAN": 1.3, "HSE06": 1.7, "DD-PBE0": 2.05, "HISS": 2.33, "HSE06, relaxed": 1.71}, "of_which_the_images'_correction_in_r²SCAN_eV": 0.09, "the_hole_as_it_relaxed_in_HSE06_directly,_with_that_method's_lengths_and_spins": {"atoms_with_at_least_0.1_of_the_hole's_spin": [{"atom": "O", "its_metals_(and_how_many_O_each_has)": "Ga at 1.84 Å (4 O), In at 2.10 Å (5 O)", "spin": 0.64}, {"atom": "O", "its_metals_(and_how_many_O_each_has)": "Ga at 1.83 Å (4 O), In at 2.11 Å (5 O), In at 2.17 Å (6 O)", "spin": 0.29, "from_the_first_Å": 2.31}], "from_the_chosen_site_Å": 2.29, "from_the_other_charges'_forms_Å": {"+2": 3.0}, "film's_change": {"furthest_move": "O by 0.84 Å", "move_over_0.5_Å": "2 O", "bonds_broken": "2 In–O and 1 Ga–O"}, "formation_energy_eV": {"HSE06, relaxed": 1.71}}}], "between_the_charges'_forms_in_r²SCAN_Å": {"+2 and +1": 3.0}, "levels_from_the_conduction_edge_eV": {"(+2/0)": {"r²SCAN": -0.97, "HSE06": -1.13, "DD-PBE0": -1.47, "HISS": -1.62}, "(+2/+1)": {"r²SCAN": -0.64, "HSE06": -0.55, "DD-PBE0": -0.89, "HISS": -0.91}, "(+1/0)": {"r²SCAN": -1.3, "HSE06": -1.7, "DD-PBE0": -2.05, "HISS": -2.33, "HSE06, relaxed": -1.71}}, "those_levels_over_the_valence_edge_eV": {"(+2/0)": {"r²SCAN": 0.41, "HSE06": 1.25, "DD-PBE0": 1.68, "HISS": 1.68}, "(+2/+1)": {"r²SCAN": 0.74, "HSE06": 1.82, "DD-PBE0": 2.26, "HISS": 2.39}, "(+1/0)": {"r²SCAN": 0.07, "HSE06": 0.68, "DD-PBE0": 1.1, "HISS": 0.98, "HSE06, relaxed": 0.74}}, "correlation_energy_U,_the_second_electron's_level_less_the_first's_eV": {"r²SCAN": -0.66, "HSE06": -1.14, "DD-PBE0": -1.16, "HISS": -1.41}, "notes": ["At charge +2, relaxing in HSE06 led to another structure, with a move of 0.6 Å, so that has no value."], "note_on_the_runs": "A run of rough relaxations has up to four, with the time of all and the steps of the longest.", "run_times": ["rough r²SCAN relaxations of a search, in our DFT code, 32 runs (180 atoms): 129 to 2,042 s each on 4 vCPUs (AMD EPYC, Intel Xeon).", "relaxations with a learned potential, and not DFT (180 atoms): 7 s on one shared H100.", "r²SCAN relaxation and single point, in our DFT code, 3 runs (180 atoms): 285 to 432 s each on 8 vCPUs (AMD EPYC, Intel Xeon).", "single points in HSE06, DD-PBE0, HISS, with the search for lower states, in our DFT code, 2 runs (180 atoms): 42 to 127 s each on one H100.", "HSE06 relaxation and single point, in our DFT code, 3 runs (180 atoms): 30 to 71 s each on one H100.", "r²SCAN force constants by finite differences, in our DFT code, 2 runs (180 atoms): 406 to 497 s each on 8 vCPUs (Intel Xeon).", "r²SCAN relaxation and single point, in our DFT code (180 atoms): 15 s on one H200.", "rough r²SCAN relaxations of a search, in our DFT code (180 atoms): 7 s on one H200.", "single points in HSE06, DD-PBE0, HISS, with the search for lower states, in our DFT code (180 atoms): 40 s on one H200.", "HSE06 relaxation and single point, in our DFT code (180 atoms): 25 s on one H200.", "single points in r²SCAN, HSE06, DD-PBE0, HISS, with the search for lower states, in our DFT code (180 atoms): 129 s on one H200.", "single points in HSE06, with the search for lower states, in our DFT code (180 atoms): 40 s on one H200."]}